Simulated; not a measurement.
{"formula": "LaMo2Ge2C", "space_group": "P4/mmm", "property": "orbital make-up of the electronic states", "method": {"name": "r²SCAN, with Löwdin's projections of the states", "program": "our DFT code", "known_error": "In our tests on 61 crystals, our DFT code and VASP agreed within 0.05 eV on a centre and 1 point on a share nine times in ten, but another choice of orbitals often changes a share by 10 to 60% of itself, and typically moves a centre by 0.1 eV, or by 0.3 for an early metal's d and 0.7 for a metal's p."}, "notes": ["Our DFT code projects the states on free atoms' orbitals, made orthogonal by Löwdin's method, and our own script averages over energy, so counts and shares are approximate.", "A shell's centre is the mean energy of the middle 80% of its filled states, over all its element's atoms, and its marks are the means around their 10% and 90% points. Its count includes its share of the bonds, so a formally empty shell has one too.", "Energies are from the Fermi level, and states are counted down to −12 eV, or −17 for La 5d, Mo 4d, Ge 4s, Ge 4p and C 2p. A shell may have gaps between its marks, so its centre is a mean and needn't be a level. Weight in a distant band can pull a mark far out, and the centre too.", "Densities of states are of both spins, and are converged to about 5%, except beside narrow peaks and in dips. Those at the Fermi level are averaged over about 0.1 eV, so beside a steep edge they take in its tail.", "The rest of the states lies in shells that aren't named, such as most elements' outer s, or in no orbital, as between the atoms. Most metals' empty p shells aren't projected on, so their neighbours' counts and shares take in part of that weight.", "The d shell of La is wide enough to take in part of the neighbours' states, so its weight in the filled states and at the Fermi level can be too high.", "The f shell of La is empty in the free atom, so its count is mixed in from other states, and its weight in the filled states and at the Fermi level depends much on the projection."], "values": {"filled_shells": {"La 5d": {"electrons_per_atom": 2.1, "centre_eV": null, "lower_mark_eV": null, "upper_mark_eV": -0.6}, "La 4f": {"electrons_per_atom": 0.2, "centre_eV": -1.6, "lower_mark_eV": -5.3, "upper_mark_eV": -0.2}, "Mo 4d": {"electrons_per_atom": 5.2, "centre_eV": -2.84, "lower_mark_eV": -7.0, "upper_mark_eV": -0.5}, "Ge 4s": {"electrons_per_atom": 1.3, "centre_eV": -9.33, "lower_mark_eV": -10.6, "upper_mark_eV": -5.9}, "Ge 4p": {"electrons_per_atom": 2.7, "centre_eV": -3.34, "lower_mark_eV": -6.6, "upper_mark_eV": -1.4}, "C 2p": {"electrons_per_atom": 3.1, "centre_eV": -4.1, "lower_mark_eV": -5.7, "upper_mark_eV": -1.9}}, "states_at_the_fermi_level_per_eV_per_atom": 0.47, "mean_states_per_eV_per_atom_in_ranges_from_the_fermi_level": {"−1.5 to 0 eV": 0.54, "−0.3 to 0 eV": 0.51, "0 to 0.3 eV": 0.45, "0 to 1.5 eV": 0.56}, "shares_at_the_fermi_level_percent": {"Mo 4d": 60, "Ge 4p": 14, "La 5d": 11, "C 2p": 7, "La 4f": 4, "Ge 4s": 1, "the rest": 3}, "states_at_the_fermi_level_per_eV_per_atom_of_its_element": {"La 5d": 0.32, "La 4f": 0.12, "Mo 4d": 0.86, "Ge 4s": 0.015, "Ge 4p": 0.2, "C 2p": 0.19}}, "structure": {"cell": {"a": 4.257, "c": 5.628}, "sites": [["La", "1a", 0, 0, 0], ["Mo", "2e", 0, 0.5, 0.5], ["Ge", "2h", 0.5, 0.5, 0.2231], ["C", "1b", 0, 0, 0.5]], "relaxed_in": "r²SCAN", "starting_structure": "a calculated one from the Alexandria database"}, "ground_state": {"method": "r²SCAN", "program": "our DFT code", "energy_above_hull_meV_per_atom": 11, "magnetic_order": "none"}, "notes_on_the_results": {"notes": ["Part of La 5d lies far down, among the s bands, which pull its lower mark down to −9.2 eV, and can pull its centre too, which comes out at −3.26 eV, so neither is given as a value.", "Within 1.5 eV of the Fermi level the density of states, per eV and atom and averaged over about 0.1 eV, is highest (0.96) at +0.80 eV. It stays above half of that from +0.53 to +1.18 eV. Within 1.5 eV of the Fermi level it is lowest (0.39) at +1.35 eV."]}, "run_times": {"this_property": ["Our DFT code, r²SCAN single point with density of states (6 atoms, 448 k-points, 3,072-point k-mesh for the density of states): 39 s on 4 vCPUs (AMD EPYC)."]}}